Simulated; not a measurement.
{"formula": "Ti2Pt2SnSi", "space_group": "Pm", "property": "point defect", "of": {"defect": "Sn vacancy", "site": ["Sn", "1b", 0.3669, 0.5, 0.6165]}, "method": {"name": "r²SCAN supercell at one k-point, searched from several starting structures in PBEsol, corrected for its size, and set against HSE06's band edges", "program": "VASP 6.6.1, with our DFT code for the band edges and the permittivity, and pydefect 0.10.1 for the correction"}, "notes": ["The remaining notes are on the crystal's structure and ground state.", "In an intermetallic compound, boride, carbide or silicide of a transition metal, the gap in r²SCAN can be too wide as well as too narrow.", "With spin–orbit coupling a gap in r²SCAN is usually too narrow, so it needn't be nearer the real one than the gap without."], "caution": "Some of these results are doubtful; see the notes after them.", "structure": {"cell": {"a": 10.441, "b": 4.257, "c": 10.469, "beta": 109.44}, "sites": [["Ti", "1a", 0, 0, 0], ["Ti", "1a", 0.2426, 0, 0.7536], ["Ti", "1a", 0.4903, 0, 0.4848], ["Ti", "1a", 0.751, 0, 0.2467], ["Ti", "1b", 0.1201, 0.5, 0.3632], ["Ti", "1b", 0.3687, 0.5, 0.1199], ["Ti", "1b", 0.627, 0.5, 0.8765], ["Ti", "1b", 0.8658, 0.5, 0.6202], ["Pt", "1a", 0.239, 0, 0.9987], ["Pt", "1a", 0.4962, 0, 0.7466], ["Pt", "1a", 0.7326, 0, 0.4838], ["Pt", "1a", 0.9999, 0, 0.2391], ["Pt", "1b", 0.1178, 0.5, 0.6361], ["Pt", "1b", 0.3673, 0.5, 0.357], ["Pt", "1b", 0.635, 0.5, 0.1321], ["Pt", "1b", 0.882, 0.5, 0.8826], ["Sn", "1a", 0.4977, 0, -0.0001], ["Sn", "1a", 0.7478, 0, 0.7452], ["Sn", "1a", 0.9951, 0, 0.4955], ["Sn", "1b", 0.3669, 0.5, 0.6165], ["Si", "1a", 0.2455, 0, 0.243], ["Si", "1b", 0.1203, 0.5, 0.8757], ["Si", "1b", 0.619, 0.5, 0.3671], ["Si", "1b", 0.875, 0.5, 0.1223]], "relaxed_in": "r²SCAN", "starting_structure": "a calculated one from the Open Quantum Materials Database"}, "values": {"host_band_gap_eV": 1.43, "stable_charges": [2, 1, 0, -1, -2, -3], "further_charges_may_be_stable": true, "transition_levels": [{"charges": "+2/+1", "above_valence_band_eV": 0.3, "below_conduction_band_eV": 1.13}, {"charges": "+1/0", "above_valence_band_eV": 0.61, "below_conduction_band_eV": 0.82}, {"charges": "0/-1", "above_valence_band_eV": 0.76, "below_conduction_band_eV": 0.67}, {"charges": "-1/-2", "above_valence_band_eV": 0.94, "below_conduction_band_eV": 0.49}, {"charges": "-2/-3", "above_valence_band_eV": null, "below_conduction_band_eV": null}], "formation_energy_with_fermi_level_at_valence_band_top_eV": {"+2": 2.42, "+1": 2.72, "0": 3.33, "-1": 4.09, "-2": 5.03, "-3": null}, "formation_energy_with_fermi_level_in_mid_gap_eV": 3.33, "growth_for_these_energies": {"favours_the_defect": "most", "chemical_potentials_from_elements_at_0_K_eV": {"Sn": -0.81}, "in_equilibrium_with": ["the phases into which the crystal would decompose, in its place", "solid TiPtSn from the Materials Project", "solid TiPt from the Materials Project"]}, "opposite_growth": {"chemical_potentials_from_elements_at_0_K_eV": {"Sn": 0.0}, "in_equilibrium_with": ["the phases into which the crystal would decompose, in its place", "elemental Sn"], "adds_to_formation_energy_eV": 0.81}, "unpaired_electrons": {"+2": 0, "+1": 1, "0": null, "-1": null, "-2": 2, "-3": 1}, "capture_of_a_carrier": {"charge_before": -1, "captures": "hole", "zero_phonon_line_eV": 0.76, "relaxation_energy_eV": 0.12, "mean_phonon_energy_meV": 22, "huang_rhys_factor": 5.4, "classical_barrier_to_nonradiative_capture_eV": 0.86, "emission_peak_if_radiative_eV": 0.64, "emission_width_at_300_K_eV": 0.19}}, "ground_state": {"method": "r²SCAN", "program": "our DFT code", "energy_above_hull_meV_per_atom": 27, "magnetic_order": "none"}, "notes_on_the_results": {"notes": ["Charges from +2 to −4 were calculated, in a supercell of 72 atoms whose images lie 10.4 Å apart. There, at one mean-value k-point, away from Γ, VASP relaxed 19 defect structures with PBEsol, and then, with r²SCAN, the best at each charge that the defect held. A relaxation stops, often at its first step in the second functional, once it is predicted to gain under 4 meV more in the first or 8 meV in the second, and that gain is counted. One that runs out of steps may have up to 50 meV left. The size correction (after Kumagai and Oba) uses a static permittivity of 23. Of three sites it is on the one that is lowest at a charge of 0, by 0.02 and 0.14 eV in PBEsol. Its other charges were started only there, and on another site its levels may differ. Of the four sites that Sn has, only three were calculated.", "Aligned by the mean electrostatic potential, HSE06's valence-band top lies 0.21 eV below r²SCAN's, and its conduction-band bottom 0.22 eV above r²SCAN's, whose gap is 1.00 eV with the supercell's settings. These values leave out spin–orbit coupling, which narrows the ground state's gap by 0.12 eV. Unless it is said below, a deep level stays put while those edges move, so its depth changes by that edge's shift.", "It isn't clear whether one of its orbitals shifts with a band edge from r²SCAN to HSE06, which leaves its level (−2/−3) and its level (−3/−4) unsettled.", "At a charge of 0, its 4 nearest Pt (at first 2.64 to 2.72 Å away) move about 0.1 Å inwards, and its 6 nearest Ti (at first 3.02 to 3.14 Å away) move by up to 0.1 Å outwards and 0.2 Å inwards. At a charge of −1, with one unpaired electron and 58% of the atoms' spin on four Ti, its 4 nearest Pt (at first 2.64 to 2.72 Å away) move about 0.05 Å inwards, and its 6 nearest Ti (at first 3.02 to 3.14 Å away) move about 0.05 Å inwards. At a charge of +1, with one unpaired electron and 68% of the atoms' spin on four Ti, its 4 nearest Pt (at first 2.64 to 2.72 Å away) move about 0.1 Å inwards, and its 6 nearest Ti (at first 3.02 to 3.14 Å away) move by under 0.05 Å on average. At a charge of +2, its 4 nearest Pt (at first 2.64 to 2.72 Å away) move about 0.1 Å inwards, and its 6 nearest Ti (at first 3.02 to 3.14 Å away) move about 0.05 Å outwards. At a charge of −2, with two unpaired electrons and 58% of the atoms' spin on four Ti, its 4 nearest Pt (at first 2.64 to 2.72 Å away) move about 0.05 Å inwards, and its 6 nearest Ti (at first 3.02 to 3.14 Å away) move about 0.05 Å inwards.", "These energies put the crystal 27 meV per atom above its competing phases of other formulas, which is within the functional's error, so it is taken as level with them, which narrows the chemical potentials' range or fixes them.", "At a charge of −1 the defect can capture a hole from the valence-band top, which frees 0.76 eV. The atoms then move, by 2.2 amu^½ Å in mass-weighted distance, and give 0.12 eV to phonons, so the emission peaks at 0.64 eV. By the forces that set off that motion, the phonons' mean energy is 22 meV, and so the Huang–Rhys factor is 5.4. That makes the band 0.12 eV wide at half its height in the cold, and 0.19 eV at 300 K. The two states' parabolas cross 0.86 eV up, which is the classical barrier to capture without light. Any error in HSE06's gap passes into these energies. Stiff modes rule the phonons' mean energy, so the Huang–Rhys factor is a lower bound. In our tests in GaN, this method's emission peaks were 0.15 to 0.9 eV too low.", "The spin isn't settled, since with two unpaired electrons the charge of 0 lies only about 0.01 eV higher than with none; and with three unpaired electrons the charge of −1 lies only about 0.01 eV higher than with one. This method has missed carriers that trap themselves on low-spin Co in its oxides, so it may miss one on Pt here, and a level near a band edge may in truth be deeper.", "The energy at a charge of −4 turns on whether one of its orbitals shifts with a band edge from r²SCAN to HSE06, so neither that nor its levels are settled. A separate search, for the crystal's doping limits, found this defect lower, with a formation energy at the valence-band top of 4.83 eV at a charge of −2, 5.87 eV at −3 and 7.10 eV at −4, though perhaps on another site. So a stable charge or a level may be missing or wrong here. Whether a charge more negative than −3 is stable isn't known, since that turns on an energy that this method can't give.", "These numbers aren't settled, and are only for information. With the Fermi level at the valence-band top, the formation energy came out at 6.20 eV at a charge of −3 and 7.49 eV at −4. Counted from the valence-band top, the runs put the level (−2/−3) at 1.17 eV and the level (−3/−4) at 1.28 eV.", "The charges 0 and −1 are stable by 0.09 eV at most, which is within this method's error, so they may not all be stable. Its structure at a charge of −3 isn't described here, and may differ by bonds that are broken or made. Each charge's spin was chosen at a k-point that splits degenerate levels, and in PBEsol unless another came close there, so a higher one may be the true one.", "The remaining notes are on the crystal's structure and ground state.", "The ground state's band edges weren't searched for again with spin–orbit coupling, so its gap with that may be too wide."], "on_the_method": {"known_error": "This sort of defect wasn't checked systematically, but donors' levels deeper than 0.1 eV were 0.4 eV from measured ones on average, and anion vacancies' 0.6 eV; formation energies were 0.5 eV off for Schottky and Frenkel pairs, nearly all in halides, and a like calculation of neutral oxygen vacancies was 0.8 eV off."}}, "run_times": {"this_property": ["Our DFT code, r²SCAN single point (24 atoms, 24 k-points): 27 s on 4 vCPUs (AMD EPYC).", "Our DFT code, HSE06 single point with band energies (24 atoms, 48 k-points, bands at 1 k-point): 5.6 min on 32 vCPUs (Intel Xeon).", "Our DFT code, r²SCAN single point with band energies (24 atoms, 48 k-points, bands at 4 k-points): 14 s on 16 vCPUs (AMD EPYC).", "Our DFT code, r²SCAN DFPT Γ-point phonons, permittivity and Born charges with their ground state (24 atoms, 60 k-points, further k-points of its own for the field's response): 6.5 min on 16 vCPUs (AMD EPYC).", "pydefect, finite-size charge corrections, 22 runs: 2 to 3 s each on 4 vCPUs, summing to 47 s.", "Its runs, timed or not, include those on the perfect crystal, and any on an element, but not those behind its hull of competing phases."]}}